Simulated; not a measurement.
{"formula": "Cs2KPb2Cl7", "space_group": "I4/mmm", "property": "effective masses", "method": {"name": "r²SCAN+rVV10 without spin–orbit coupling or phonons, as the bare bands' conductivity masses, averaged over each edge's carriers at 300 K", "program": "Our DFT code and BoltzTraP2 26.3.1", "known_error": "Without spin–orbit coupling, masses in compounds of Tl, Pb, Bi, Po or At can be far off, and in our tests on two lead chalcogenides were about four times the measured ones or more."}, "notes": ["A carrier's mass is the harmonic mean over directions.", "The distance to the next band is the least at one k-point, among the states within 0.1 eV of the edge.", "Spin–orbit coupling on its heavy atoms can change the masses markedly.", "Values are capped at 50 mₑ. A heavier mass is only rough, and the interpolation's noise can make it far too light.", "Coordinates of k are in the reciprocal axes of the conventional cell.", "The remaining notes are on the crystal's structure and ground state.", "Without spin–orbit coupling, the gap in r²SCAN+rVV10 of a halide of Tl or Pb is typically about 10% too narrow.", "With spin–orbit coupling a gap in r²SCAN+rVV10 is usually too narrow, so it needn't be nearer the real one than the gap without."], "values": {"electron_mass_mₑ": 0.44, "electron_masses_by_direction_mₑ": {"in the ab plane": 0.3, "along c": 6.3}, "electron_density_of_states_mass_mₑ": 0.97, "effective_density_of_conduction_states_at_300_K_per_cm3": 2.4e+19, "conduction_bottom_at": "zone-boundary point k = (0.5, 0.5, 0)", "distance_to_the_next_conduction_band_eV": 0.0, "hole_mass_mₑ": 0.43, "hole_masses_by_direction_mₑ": {"in the ab plane": 0.28, "along c": "over 50"}, "hole_density_of_states_mass_mₑ": 0.89, "effective_density_of_valence_states_at_300_K_per_cm3": 2.1e+19, "valence_top_at": "zone-boundary point k = (0.5, 0.5, 0)", "distance_to_the_next_valence_band_eV": 0.26}, "structure": {"cell": {"a": 5.583, "c": 28.037}, "sites": [["Cs", "4e", 0, 0, 0.1787], ["K", "2a", 0, 0, 0], ["Pb", "4e", 0, 0, 0.3997], ["Cl", "2b", 0, 0, 0.5], ["Cl", "4e", 0, 0, 0.2985], ["Cl", "8g", 0, 0.5, 0.091]], "relaxed_in": "r²SCAN+rVV10", "starting_structure": "a calculated one from the Alexandria database"}, "ground_state": {"method": "r²SCAN+rVV10", "program": "our DFT code", "energy_above_hull_meV_per_atom": 73, "magnetic_order": "none"}, "repeats": [{"of": "a calculation of effective masses", "report": ["Carrier masses, on the structure that our DFT code relaxed, by BoltzTraP2 on VASP's bands in r²SCAN+rVV10 without spin–orbit coupling, whose gap is 2.84 eV. They are averaged over the carriers in all of a band edge's valleys at 300 K, with one relaxation time. Below, k is in the reciprocal axes of the conventional cell.", "Electrons, whose edge lies at the zone-boundary point k = (0.5, 0.5, 0): 0.30 mₑ in the ab plane and 6.31 along c, with a harmonic mean of 0.44. Their density-of-states mass, with all bands and valleys, is 0.97 mₑ. At the edge's own wavevector, the next band lies 0.06 eV higher. Among the states within 0.1 eV of the edge, that vertical distance falls to zero.", "Holes, whose edge lies at the zone-boundary point k = (0.5, 0.5, 0): 0.29 mₑ in the ab plane and 23000 along c, with a harmonic mean of 0.43. Their density-of-states mass, with all bands and valleys, is 0.89 mₑ. At the edge's own wavevector, the next band lies 0.26 eV lower. Among the states within 0.1 eV of the edge, that vertical distance is no smaller.", "A mass over 50 mₑ is only rough, and the interpolation's noise can make it far too light.", "Each run chooses its own uniform k-mesh, which here has 128 points, so part of any difference from another run may be the mesh's."], "run_times": {"this_calculation": ["BoltzTraP2, band interpolation and Boltzmann transport (12 atoms, 6 bands, 420 irreducible k-points): 8 s on 4 vCPUs (Intel Xeon)."]}}], "notes_on_the_results": {"notes": ["Holes, whose edge lies at the zone-boundary point k = (0.5, 0.5, 0): 0.28 mₑ in the ab plane and 19000 along c, with a harmonic mean of 0.43. Their density-of-states mass, with all bands and valleys, is 0.89 mₑ. At the edge's own wavevector, the next band lies 0.26 eV lower. Among the states within 0.1 eV of the edge, that vertical distance is no smaller."]}, "run_times": {"this_property": ["Our DFT code, r²SCAN+rVV10 single point with band energies, 2 runs (12 atoms, 25 k-points): 10 s (bands at 1 k-point) and 19 s (bands at 21 k-points) on 4 vCPUs (Intel Xeon).", "Our DFT code, r²SCAN+rVV10 single point with band energies, 5 runs (12 atoms, 25 k-points): from 13 s (bands at 320 k-points) to 19 s (bands at 248 k-points) on 16 vCPUs, summing to 85 s.", "BoltzTraP2, band interpolation and Boltzmann transport (12 atoms, 6 bands, 420 irreducible k-points): 6 s on 4 vCPUs (Intel Xeon).", "Together these used 25 vCPU-minutes."]}}